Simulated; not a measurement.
{"formula": "Na2MgSi5O12", "space_group": "P2/c", "property": "band gap under pressure", "method": {"name": "r²SCAN, from cells of slightly less and more volume with the shape and atoms relaxed, at 0 K", "program": "dft", "known_error": "In our tests of r²SCAN on nine mostly stiff crystals without moments, the gap's dE/d ln V was on average 1.0 eV from the measured one and its dE/dP 7 meV per GPa, though a soft crystal's error per GPa can be many times that."}, "notes": ["The remaining notes are on the crystal's structure and ground state.", "The gap in r²SCAN is typically 20 to 30% too narrow, by our tests."], "structure": {"cell": {"a": 5.272, "b": 8.629, "c": 9.236, "beta": 104.62}, "sites": [["Na", "2e", 0, 0.052, 0.25], ["Na", "2f", 0.5, 0.4571, 0.25], ["Mg", "2e", 0, 0.6553, 0.25], ["Si", "2f", 0.5, 0.8469, 0.25], ["Si", "4g", 0.1989, 0.3351, 0.4628], ["Si", "4g", 0.3182, 0.1515, 0.0448], ["O", "4g", 0.0854, 0.2472, 0.0924], ["O", "4g", 0.1929, 0.4942, 0.9018], ["O", "4g", 0.2606, 0.1558, 0.8621], ["O", "4g", 0.3004, 0.307, 0.6439], ["O", "4g", 0.3168, 0.0151, 0.6243], ["O", "4g", 0.3994, 0.2336, 0.3872]], "relaxed_in": "r²SCAN", "starting_structure": "a measured one from the Crystallography Open Database"}, "values": {"gap_slope_with_pressure_meV_per_GPa": 55.5, "gap_slope_with_log_volume_eV": -7.13, "least_direct_gap_slope_with_log_volume_eV": null, "hydrostatic_bulk_modulus_GPa": 128}, "ground_state": {"method": "r²SCAN", "program": "dft", "energy_above_hull_meV_per_atom": 13, "band_gap_eV": 5.92, "magnetic_order": "none"}, "notes_on_the_results": {"notes": ["With 2% less and more volume (steps of 0.02 in ln V), and the shape and atoms relaxed, the pressure changes by +2.68 and −2.46 GPa, which is a bulk modulus of 128 GPa. Each 1% of volume changes a by 0.33%, b by 0.37% and c by 0.25%, and the angles too.", "The r²SCAN gap changes by +143 meV when squeezed and by −142 meV when stretched, so dE/d ln V is −7.13 eV and dE/dP is 55.5 meV per GPa.", "The least direct gap is given no slope, since the cell folds the bands of a smaller one."]}, "run_times": {"this_property": ["r²SCAN relaxation in a fixed cell, 7 runs (40 atoms, 112 k-points): from 27 s (3 steps) to 43 s (5 steps) on 16 vCPUs (AMD EPYC), summing to 4.2 min.", "r²SCAN single point with band energies, 3 runs (40 atoms, 24 k-points, bands at 56 k-points): 15 to 20 s each on 16 vCPUs (AMD EPYC), summing to 52 s.", "Together these used 81 vCPU-minutes."]}}